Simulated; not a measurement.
{"formula": "GaAlSb2", "space_group": "P-4m2", "property": "a dopant's or impurity's charge states, levels and formation energy", "of": {"defect": "interstitial C"}, "series": ["Guests between the atoms in GaAlSb2 (P-4m2)", "C between the atoms in different crystals"], "results": {"r²SCAN+rVV10": {"method": {"name": "r²SCAN+rVV10 supercell at one k-point, searched from several starting structures in PBEsol, corrected for its size, and set against HSE06's band edges, with the energies of the states that are stable or nearly so from a larger supercell of 96 atoms at four k-points", "program": "VASP 6.6.1 for the supercells and the alignment of the band edges, and our DFT code for the host's permittivities, gap in HSE06 and competing phases, with our own scripts for the search, the relaxations and the size correction", "known_error": "As it's run here, against 10 measured levels of interstitials (all in Si or Ge), this method was 0.08 eV off on average, or 7% of the gap (18% at worst), where guessing mid-gap is 27% off. Any that it didn't find in the gap (2) count as at its edge. That passed our mark. The tests of the method as it's run here weren't blind: the calculation, and our rules for which values count, were refined after results on those cases had been seen, though nothing was fitted to them. Formation energies were checked only for 8 interstitial 3d metals in Si, and were 0.43 eV (16%) from measured ones on average, and mostly too low.", "formation_energies": "They are VASP's, all raised by 0.03 eV, which is our DFT code's difference from it on single points at a charge of 0, each with its own elements. That is because VASP's PAW files here are lighter."}, "values": {"host_band_gap_in_HSE06_eV": 1.09, "stable_charges": [1, 0, -1, -2], "transition_levels": [{"charges": "+1/0", "above_valence_band_eV": 0.19, "below_conduction_band_eV": 0.9}, {"charges": "0/-1", "above_valence_band_eV": 0.9, "below_conduction_band_eV": 0.19}, {"charges": "-1/-2", "above_valence_band_eV": 0.97, "below_conduction_band_eV": 0.12}], "formation_energy_with_fermi_level_at_valence_band_top_eV": {"+2": 4.18, "+1": 3.8, "0": 3.99, "-1": 4.89, "-2": 5.86}, "formation_energy_with_fermi_level_in_mid_gap_eV": 3.99, "growth_for_these_energies": {"favours_the_defect": "most", "chemical_potentials_from_elements_at_0_K_eV": {"C": 0.0}, "in_equilibrium_with": ["elemental C"]}, "unpaired_electrons": {"+1": 1, "0": 2, "-1": 1, "-2": 0}, "capture_of_a_carrier": {"check_of_the_relaxation_energy": {"method": "r²SCAN+rVV10 in VASP, on its own structures, corrected for each cell's size", "in_the_first_supercell_at_one_k_point_eV": 0.6, "in_96_atoms_with_four_k_points_eV": 0.63, "doubt": "With the atoms held in the first supercell, that method's carrier may be mixed with its band, so that value isn't settled."}, "charge_before": -1, "captures": "hole", "zero_phonon_line_eV": 0.9, "relaxation_energy_eV": null, "mean_phonon_energy_meV": null, "huang_rhys_factor": null, "classical_barrier_to_nonradiative_capture_eV": null, "emission_peak_if_radiative_eV": null, "emission_width_at_300_K_eV": null}}, "bader_charges": {"method": "Bader's partition of r²SCAN+rVV10's density in our DFT code, on VASP's structures and spins, in units of e. They are usually much smaller than formal charges.", "by_the_cell's_charge": {"+1": {"guest": -1.89, "nearest_neighbours": [{"element": "Al", "count": 2, "mean_charge": 2.03, "in_the_perfect_crystal": 1.85}, {"element": "Sb", "count": 1, "mean_charge": 0.34, "in_the_perfect_crystal": -1.13}]}, "0": {"guest": -1.9, "nearest_neighbours": [{"element": "Al", "count": 2, "mean_charge": 2.04, "in_the_perfect_crystal": 1.85}, {"element": "Sb", "count": 1, "mean_charge": 0.16, "in_the_perfect_crystal": -1.13}]}, "−1": {"guest": -2.11, "nearest_neighbours": [{"element": "Ga", "count": 1, "mean_charge": 0.7, "in_the_perfect_crystal": 0.4}, {"element": "Al", "count": 2, "mean_charge": 1.99, "in_the_perfect_crystal": 1.85}, {"element": "Sb", "count": 1, "mean_charge": -0.05, "in_the_perfect_crystal": -1.12}]}, "−2": {"guest": -2.11, "nearest_neighbours": [{"element": "Ga", "count": 1, "mean_charge": 0.69, "in_the_perfect_crystal": 0.4}, {"element": "Al", "count": 2, "mean_charge": 2.01, "in_the_perfect_crystal": 1.85}, {"element": "Sb", "count": 1, "mean_charge": -0.45, "in_the_perfect_crystal": -1.12}]}}}, "second_code": {"method": "Our DFT code repeated the stable states in r²SCAN+rVV10 as single points on VASP's structures and spins, with its own PAW files and its own energies of the elements. It then searched each for a lower electronic state, with the spin free and the atoms held. The structures, the band edges, any change in a larger supercell and any hydrogen-like estimate are taken from the first calculation, so those aren't checked.", "levels_above_valence_band": {"(+1/0)": {"VASP_eV": 0.19, "dft_eV": 0.2, "difference_as_percent_of_the_gap": 0.6}, "(0/−1)": {"VASP_eV": 0.9, "dft_eV": 0.93, "difference_as_percent_of_the_gap": 2.4}, "(−1/−2)": {"VASP_eV": 0.97, "dft_eV": 0.97, "difference_as_percent_of_the_gap": 0.5}}, "formation_energy_from_the_elements_in_mid_gap": {"VASP_eV": 3.96, "dft_eV": 3.99, "difference_as_percent": 0.8}, "search_by_charge": {"+1": "It found no state more than 0.05 eV lower.", "0": "It found no state more than 0.05 eV lower.", "−1": "It found no state more than 0.05 eV lower.", "−2": "It found no state more than 0.05 eV lower."}}, "g0w0": {"method": "Our DFT code ran G₀W₀ from r²SCAN, without spin–orbit coupling, on the host's own cell, with a k-mesh of 5×5×3, and on the defect's closed shells, with the supercell's 48 sites and one k-point. A closed shell's quasiparticle gives the level with the atoms held, and our own code corrects that for the cell's size, taking its charge as a point. VASP's energy of the relaxation that follows is added where an electron leaves, and subtracted where one arrives. A level that takes several electrons at once is the mean of its steps. These levels weren't converged in the cell's size or checked against measurements, and a d or f level can depend strongly on the functional from which G₀W₀ starts.", "host's_gap_eV": 1.2, "levels": {"(−1/−2)": {"r²SCAN+rVV10's_level_as_percent_of_HSE06's_gap": 89, "G₀W₀'s_level_above_its_valence_band_eV": 1.01, "as_percent_of_its_gap": 84, "steps": [{"from_charge": -2, "to_charge": -1, "G₀W₀'s_level_with_the_atoms_held_eV": 0.95, "r²SCAN+rVV10's_relaxation_energy_eV": 0.11, "change_in_a_larger_supercell_eV": -0.06}]}}}}, "HSE06": {"method": {"name": "HSE06 supercell at one k-point, with the atoms relaxed from where r²SCAN+rVV10 left them after a search in PBEsol, and corrected for its size, with r²SCAN+rVV10's changes of energy in a larger supercell of 96 atoms at four k-points", "program": "Our DFT code, after the semilocal runs in VASP 6.6.1, with our own scripts for the search, the relaxations and the size correction", "known_error": "As it's run here, against 9 measured levels of interstitials (all in Si or Ge), this method was 0.13 eV off on average, or 12% of the gap (28% at worst), where guessing mid-gap is 26% off. Any that it didn't find in the gap (2) count as at its edge. That missed our pass mark, since it lacked over a fifth of the levels. It gave no value for 1 more. The tests of the method as it's run here weren't blind: the calculation, and our rules for which values count, were refined after results on those cases had been seen, though nothing was fitted to them."}, "values": {"host_band_gap_eV": 1.09, "stable_charges": [1, 0, -1, -2], "transition_levels": [{"charges": "+1/0", "above_valence_band_eV": 0.11, "below_conduction_band_eV": 0.98}, {"charges": "0/-1", "above_valence_band_eV": 0.83, "below_conduction_band_eV": 0.27}, {"charges": "-1/-2", "above_valence_band_eV": 0.95, "below_conduction_band_eV": 0.14}], "capture_of_a_carrier": {"check_of_the_relaxation_energy": {"method": "r²SCAN+rVV10 in VASP, on its own structures, corrected for each cell's size", "in_the_first_supercell_at_one_k_point_eV": 0.6, "in_96_atoms_with_four_k_points_eV": 0.63, "doubt": "With the atoms held in the first supercell, that method's carrier may be mixed with its band, so that value isn't settled."}, "charge_before": -1, "captures": "hole", "zero_phonon_line_eV": 0.83, "relaxation_energy_eV": 0.64, "mean_phonon_energy_meV": null, "huang_rhys_factor": null, "classical_barrier_to_nonradiative_capture_eV": null, "emission_peak_if_radiative_eV": null, "emission_width_at_300_K_eV": null}}}, "DD-RSH-CAM": {"method": {"name": "DD-RSH-CAM supercell at one k-point, with the atoms relaxed from where r²SCAN+rVV10 left them after a search in PBEsol, and corrected for its size, with r²SCAN+rVV10's changes of energy in a larger supercell of 96 atoms at four k-points", "program": "Our DFT code, after the semilocal runs in VASP 6.6.1, with our own scripts for the search, the relaxations and the size correction", "known_error": "As it's run here, against 9 measured levels of interstitials (all in Si or Ge), this method was 0.23 eV off on average, or 20% of the gap (54% at worst), and mostly too high, where guessing mid-gap is 26% off. Any that it didn't find in the gap (2) count as at its edge. That missed our pass mark, since it lacked over a fifth of the levels. It gave no value for 1 more. The tests of the method as it's run here weren't blind: the calculation, and our rules for which values count, were refined after results on those cases had been seen, though nothing was fitted to them."}, "values": {"host_band_gap_eV": 1.16, "stable_charges": [1, 0, -1, -2], "transition_levels": [{"charges": "+1/0", "above_valence_band_eV": 0.15, "below_conduction_band_eV": 1.01}, {"charges": "0/-1", "above_valence_band_eV": 0.79, "below_conduction_band_eV": 0.37}, {"charges": "-1/-2", "above_valence_band_eV": 0.95, "below_conduction_band_eV": 0.21}], "capture_of_a_carrier": {"check_of_the_relaxation_energy": {"method": "r²SCAN+rVV10 in VASP, on its own structures, corrected for each cell's size", "in_the_first_supercell_at_one_k_point_eV": 0.6, "in_96_atoms_with_four_k_points_eV": 0.63, "doubt": "With the atoms held in the first supercell, that method's carrier may be mixed with its band, so that value isn't settled."}, "charge_before": -1, "captures": "hole", "zero_phonon_line_eV": 0.79, "relaxation_energy_eV": null, "mean_phonon_energy_meV": null, "huang_rhys_factor": null, "classical_barrier_to_nonradiative_capture_eV": null, "emission_peak_if_radiative_eV": null, "emission_width_at_300_K_eV": null}}}}, "agreement": "The functionals r²SCAN+rVV10, HSE06 and DD-RSH-CAM agree that this defect can turn positive (a donor level) or negative (an acceptor level), and that it is stable at a charge of +1, 0, −1 and −2. A level counts here however deep it is, and needn't dope the crystal. Of the levels that can be compared, (0/−1) differs most: r²SCAN+rVV10, HSE06 and DD-RSH-CAM put it 83%, 76% and 68% of the way up their gaps, and differ by 15% of the gap. These results aren't independent: the hybrids start from r²SCAN+rVV10's structures and spins, or from each other's, and try no other charge, and r²SCAN+rVV10 takes HSE06's band edges.", "formation_energy_from_the_elements_in_mid_gap": {"about": "The guest comes from its element at 0 K, and any atom that it replaces returns to its own, so no compound limits their chemical potentials. The Fermi level is in the middle of HSE06's gap, and each method has its own lowest charge there. The elements have r²SCAN's structures and magnetic orders in each method, but for weak moments and moves worth under 0.05 eV, and any change that r²SCAN found in a larger supercell is added in each. Unless it's noted otherwise, the r²SCAN and rev-vdW-DF2 values are VASP's, shifted by our DFT code's difference from it on single points in r²SCAN. The HSE06 value comes from the same code and supercells as its levels, with no dispersion forces. The rev-vdW-DF2 value comes from single points in VASP on r²SCAN's structures and spins, at each charge within 0.5 eV of the lowest in r²SCAN. HSE06's and rev-vdW-DF2's formation energies haven't been checked against measurements. The charge in mid-gap is 0 in r²SCAN+rVV10, 0 in HSE06, −1 in rev-vdW-DF2.", "r²SCAN+rVV10": {"program": "VASP, shifted towards our DFT code", "charge": 0, "energy_eV": 3.99}, "HSE06": {"program": "our DFT code", "charge": 0, "energy_eV": 4.33, "by_charge_with_fermi_level_at_valence_band_top_eV": {"+1": 4.21, "0": 4.33, "−1": 5.15, "−2": 6.1}}, "rev-vdW-DF2": {"program": "VASP, shifted towards our DFT code", "charge": -1, "energy_eV": 3.95}, "agreement": {"on_the_sign": "they agree", "spread_eV": 0.38, "spread_as_percent_of_the_mean_size": 9}}, "explaining_quantities": {"about": "These are for the first supercell, and the charges that came out stable, except those whose energy is only an estimate. Each functional relaxes from the last one's structure, and stops once it's predicted to gain under 8 meV more (16 in r²SCAN, after its first step), so distances may be a few hundredths of an Å off its own minimum, or still the last one's. One k-point can split bonds that should be equal, by as much as 6% for a soft centre in a narrow gap, and so a splitting of that size doesn't show a real distortion. A guest's move off its site may be false too. Orbitals are Kohn–Sham ones at the supercell's one k-point, which misses the band edges, and count from that functional's own valence-band top with no correction for the cell's charge, so they aren't transition levels. The nearest atoms needn't all be bonded.", "host_band_edges_on_r²SCAN+rVV10's_structure_with_the_mean_potentials_aligned": {"r²SCAN+rVV10": {"valence_band_top_eV": 0.0, "conduction_band_bottom_eV": 0.73}, "HSE06": {"valence_band_top_eV": -0.23, "conduction_band_bottom_eV": 0.86}}, "host_static_permittivity_in_r²SCAN_principal_values": [13.6, 13.6, 13.6], "r²SCAN+rVV10": {"moments_and_shares": "within VASP's atomic spheres", "by_charge": {"+1": {"no_atom_moved_in_this_functional": true, "nearest_atoms_Å": {"Al": [1.93, 1.94], "Sb": [2.06, 3.61]}, "largest_move_of_a_host_atom_Å": 0.85, "the_cell's_moment_μB": 1, "moment_on_the_guest_μB": 0.35, "highest_filled_orbital": {"eV": -0.32, "percent_on_the_guest": 4}, "lowest_empty_orbital": {"eV": 0.2, "percent_on_the_guest": 5}}, "0": {"nearest_atoms_Å": {"Al": [1.93, 1.93], "Sb": [2.09, 3.65]}, "largest_move_of_a_host_atom_Å": 0.88, "the_cell's_moment_μB": 2, "moment_on_the_guest_μB": 0.38, "highest_filled_orbital": {"eV": 0.02, "percent_on_the_guest": 4}, "lowest_empty_orbital": {"eV": 0.74, "percent_on_the_guest": 10}}, "-1": {"nearest_atoms_Å": {"Ga": [2.0], "Al": [2.01, 2.01], "Sb": [2.22]}, "largest_move_of_a_host_atom_Å": 1.59, "the_cell's_moment_μB": 1, "moment_on_the_guest_μB": 0.04, "highest_filled_orbital": {"eV": 0.02, "percent_on_the_guest": 6}, "lowest_empty_orbital": {"eV": 0.65, "percent_on_the_guest": 7}}, "-2": {"nearest_atoms_Å": {"Ga": [1.97], "Al": [1.98, 2.0], "Sb": [2.28]}, "largest_move_of_a_host_atom_Å": 1.54, "the_cell's_moment_μB": 0, "highest_filled_orbital": {"eV": 0.4, "percent_on_the_guest": 9}, "lowest_empty_orbital": {"eV": 1.5, "percent_on_the_guest": 1}}}}, "HSE06": {"moments_and_shares": "Hirshfeld's and Voronoi's, in our DFT code", "by_charge": {"+1": {"nearest_atoms_Å": {"Al": [1.94, 1.94], "Sb": [2.05, 3.62]}, "largest_move_of_a_host_atom_Å": 0.83, "the_cell's_moment_μB": 1, "moment_on_the_guest_μB": 0.55, "highest_filled_orbital": {"eV": -0.35, "percent_on_the_guest": 2}, "lowest_empty_orbital": {"eV": 0.5, "percent_on_the_guest": 5}}, "0": {"nearest_atoms_Å": {"Al": [1.93, 1.94], "Sb": [2.08, 3.66]}, "largest_move_of_a_host_atom_Å": 0.88, "the_cell's_moment_μB": 2, "moment_on_the_guest_μB": 0.6, "highest_filled_orbital": {"eV": 0.02, "percent_on_the_guest": 3}, "lowest_empty_orbital": {"eV": 1.08, "percent_on_the_guest": 8}}, "-1": {"nearest_atoms_Å": {"Ga": [2.0], "Al": [2.01, 2.01], "Sb": [2.21]}, "largest_move_of_a_host_atom_Å": 1.58, "the_cell's_moment_μB": 1, "moment_on_the_guest_μB": 0.07, "highest_filled_orbital": {"eV": 0.04, "percent_on_the_guest": 6}, "lowest_empty_orbital": {"eV": 0.97, "percent_on_the_guest": 6}}, "-2": {"nearest_atoms_Å": {"Ga": [1.97], "Al": [1.98, 2.0], "Sb": [2.28]}, "largest_move_of_a_host_atom_Å": 1.54, "the_cell's_moment_μB": 0, "highest_filled_orbital": {"eV": 0.41, "percent_on_the_guest": 7}, "lowest_empty_orbital": {"eV": 1.88, "percent_on_the_guest": 1}}}}, "DD-RSH-CAM": {"moments_and_shares": "Hirshfeld's and Voronoi's, in our DFT code", "by_charge": {"+1": {"nearest_atoms_Å": {"Al": [1.94, 1.94], "Sb": [2.05, 3.62]}, "largest_move_of_a_host_atom_Å": 0.84, "the_cell's_moment_μB": 1, "moment_on_the_guest_μB": 0.56, "highest_filled_orbital": {"eV": -0.34, "percent_on_the_guest": 2}, "lowest_empty_orbital": {"eV": 0.55, "percent_on_the_guest": 4}}, "0": {"nearest_atoms_Å": {"Al": [1.93, 1.93], "Sb": [2.08, 3.65]}, "largest_move_of_a_host_atom_Å": 0.88, "the_cell's_moment_μB": 2, "moment_on_the_guest_μB": 0.61, "highest_filled_orbital": {"eV": 0.04, "percent_on_the_guest": 3}, "lowest_empty_orbital": {"eV": 1.05, "percent_on_the_guest": 6}}, "-1": {"nearest_atoms_Å": {"Ga": [2.0], "Al": [2.0, 2.01], "Sb": [2.21]}, "largest_move_of_a_host_atom_Å": 1.58, "the_cell's_moment_μB": 1, "moment_on_the_guest_μB": 0.06, "highest_filled_orbital": {"eV": 0.06, "percent_on_the_guest": 5}, "lowest_empty_orbital": {"eV": 0.97, "percent_on_the_guest": 6}}, "-2": {"nearest_atoms_Å": {"Ga": [1.97], "Al": [1.98, 1.99], "Sb": [2.28]}, "largest_move_of_a_host_atom_Å": 1.54, "the_cell's_moment_μB": 0, "highest_filled_orbital": {"eV": 0.41, "percent_on_the_guest": 7}, "lowest_empty_orbital": {"eV": 1.88, "percent_on_the_guest": 1}}}}}, "structure": {"host": {"relaxed_in": "r²SCAN+rVV10", "relaxed_by": "our DFT code", "cell": {"a": 4.338, "c": 6.129}, "sites": [["Ga", "1a", 0, 0, 0], ["Al", "1c", 0.5, 0.5, 0.5], ["Sb", "2g", 0, 0.5, 0.2487]], "starting_structure": "an ordered model of a disordered alloy, made by putting other elements into a structure from the Materials Project or the Crystallography Open Database and relaxing it with the learned potential PET-OMat"}, "defect_in_r²SCAN+rVV10": {"supercell_vectors_Å": [[-4.338, -8.677, -6.129], [4.338, -8.677, 6.129], [-8.677, 4.338, 6.129]], "the_16_nearest_atoms_from_the_guest_by_charge_Å": {"+1": [["Al", 0.03, -1.84, -0.61], ["Al", 0.06, 1.86, -0.53], ["Sb", 0.05, -0.21, 2.05], ["Sb", -2.16, 2.15, -1.94], ["Sb", 2.3, 2.14, -1.91], ["Sb", -2.19, -2.29, -1.95], ["Sb", 2.3, -2.22, -1.91], ["Ga", -2.42, -0.12, 3.03], ["Ga", 2.52, -0.04, 3.04], ["Ga", -2.15, -0.06, -3.38], ["Ga", 2.28, -0.04, -3.4], ["Sb", 0.05, -4.0, 1.2], ["Sb", 0.07, 4.04, 1.17], ["Sb", -4.29, -0.06, 1.18], ["Sb", 4.43, -0.02, 1.24], ["Al", -4.25, 2.13, -0.33]], "0": [["Al", 0.02, 1.87, -0.49], ["Al", 0.02, -1.84, -0.59], ["Sb", 0.04, -0.33, 2.06], ["Sb", -2.18, 2.21, -1.93], ["Sb", 2.26, 2.17, -1.88], ["Sb", 2.28, -2.18, -1.9], ["Sb", -2.22, -2.24, -1.93], ["Ga", -2.37, 0.01, 3.07], ["Ga", 2.44, 0.04, 3.08], ["Ga", -2.2, -0.02, -3.35], ["Ga", 2.27, 0.0, -3.38], ["Sb", 0.05, -4.04, 1.18], ["Sb", 0.06, 4.04, 1.2], ["Sb", -4.26, -0.01, 1.22], ["Sb", 4.37, 0.03, 1.3], ["Al", -4.26, 2.17, -0.31]], "-1": [["Ga", -0.01, -1.22, -1.58], ["Al", -1.74, 0.27, 0.96], ["Al", 1.78, 0.29, 0.89], ["Sb", 0.04, 2.21, -0.18], ["Sb", -0.06, -3.63, -0.49], ["Sb", 2.18, -1.58, 2.68], ["Sb", -2.19, -1.67, 2.69], ["Sb", -2.11, 2.61, 2.49], ["Ga", 0.14, 3.41, -2.41], ["Sb", -4.14, 0.62, -0.36], ["Sb", 2.1, -1.44, -3.35], ["Sb", 2.16, 2.69, 2.41], ["Sb", -2.07, -1.47, -3.38], ["Sb", 4.17, 0.6, -0.45], ["Al", 2.11, -3.69, 1.04], ["Ga", 0.0, -1.58, 4.2]], "-2": [["Ga", -0.01, -1.17, -1.59], ["Al", -1.72, 0.39, 0.9], ["Al", 1.75, 0.48, 0.83], ["Sb", 0.06, 2.27, -0.2], ["Sb", -0.03, -3.54, -0.44], ["Sb", 2.2, -1.41, 2.65], ["Sb", -2.16, -1.55, 2.69], ["Sb", 2.14, -1.36, -3.33], ["Sb", -2.05, -1.41, -3.38], ["Sb", -4.14, 0.69, -0.36], ["Sb", -2.08, 2.68, 2.51], ["Ga", 0.12, 3.48, -2.4], ["Sb", 4.18, 0.71, -0.42], ["Al", 2.14, -3.55, 1.08], ["Sb", 2.25, 2.78, 2.48], ["Al", -2.18, -3.7, 1.13]]}}}, "notes": {"on all the methods": ["Charges from +4 to −2 were calculated, in a supercell of 48 atoms whose images lie 11.5 Å apart. There, at one mean-value k-point, away from Γ, VASP relaxed 173 defect structures with PBEsol, and then, with r²SCAN+rVV10, the best at each charge that the defect held. A relaxation stops, often at its first step in the second functional, once it is predicted to gain under 4 meV more in the first or 8 meV in the second (16 after its first step), and that gain is counted. One that runs out of steps may have up to 50 meV left. The size correction (after Kumagai and Oba) uses a static permittivity of 13.6. Of the structures in PBEsol, 96 began from random places, at charges of +1, 0, −1 and −2, and three of these came to no usable end. An earlier best structure at each such charge was also relaxed further in PBEsol, towards a tolerance of 0.2 meV. Where PBEsol left other forms near the best there, the lowest few were relaxed in r²SCAN+rVV10 too. Last, ten in PBEsol began from the best structure of a nearby charge, which led to a lower state at a charge of +2. That stage, with its finds carried to nearby charges, lowered the first supercell's own state by 0.52 eV at +2. Since the first supercell's size can decide between close structures, one more of them, at a charge of −1, was relaxed in r²SCAN+rVV10 in a larger one too. No clearly lower state came of that.", "That near the conduction-band bottom, and at so high a charge, (−1/−2) may not lie in the gap at all, given the error of the correction for the cell's size.", "Only its likeliest places and some random ones were calculated, so a lower one may have been missed.", "A guest that takes a host atom's site, and leaves that atom between the others, can count as this defect too, but the search often misses such forms. The values aren't compared with those of the two as separate defects, which may cost less.", "Only the nearest neighbours are listed, so longer bonds may be left out.", "Every value leaves out spin–orbit coupling, which in r²SCAN+rVV10 narrows the host's gap by 0.21 eV (28%).", "The host was relaxed with its symmetry kept. On a coarser k-mesh that both codes took, VASP's gap with the supercell's PAW files differs from our DFT code's in HSE06 by +0.032 eV (+2.9%), and in DD-RSH-CAM by +0.132 eV (+11.2%). The conduction-band bottom is set by our DFT code's gap, so depths below it from VASP's cells would change by as much against VASP's own.", "DD-RSH-CAM's share of exact exchange comes from the electronic permittivity in r²SCAN, and wasn't made self-consistent. Fitted to the screening in the random-phase approximation on r²SCAN's bands, its inverse range is 1.15 Å⁻¹.", "The search can still miss a lower structure. In 91 settled defects of a random sample, twelve further random starting structures at each charge that they held lowered the least energy at some Fermi level by over 0.1 eV in 11, in r²SCAN's first supercell. The median of those falls was 0.4 eV (17% of the gap), and the largest 1.9 eV. Counting unstable charges too, 27 of 424 states fell by over 0.1 eV. This record's search had one more round than was tested there, and how often that still misses a structure wasn't measured.", "To scale any error here, 0.1 eV is 9.1% of this crystal's gap in HSE06. The tests and other runs of ours that the methods' notes cite mostly used earlier builds of the programs."], "on r²SCAN+rVV10": ["Aligned by the mean electrostatic potential, HSE06's valence-band top lies 0.23 eV below r²SCAN+rVV10's, and its conduction-band bottom 0.13 eV above r²SCAN+rVV10's, whose gap is 0.73 eV with the supercell's settings. Unless it is said below, a deep level stays put while those edges move, so its depth changes by that edge's shift.", "With r²SCAN+rVV10, VASP also relaxed the states that are stable or nearly so in a larger supercell, of 96 atoms whose images lie 15.0 Å apart, and corrected them likewise. That changed their energies by +0.14 eV at +1, +0.10 eV at 0, +0.10 eV at −1 and +0.04 eV at −2. In that cell they and the perfect crystal were last relaxed with four k-points in place of one, which by itself changed their energies by up to 0.13 eV. The results include those changes, while the structures and the relaxation that follows a capture are the first cell's. Any other charge takes the change of the nearest one that was repeated. Counting from the valence-band top, the first cell alone gave (+1/0) at 0.23 eV; (0/−1) at 0.90 eV; (−1/−2) at 1.03 eV.", "At a charge of +1, with one unpaired electron and 65% of the atoms' spin on one C, it has 2 Al at 1.94 Å and 1 Sb at 2.06 Å, and one Sb atom has moved 0.8 Å away from it. At a charge of 0, with two unpaired electrons and 65% of the atoms' spin on one C and one Sb, it has 2 Al at 1.93 Å and 1 Sb at 2.09 Å, and one Sb atom has moved 0.9 Å away from it. At a charge of −1, with one unpaired electron and 49% of the atoms' spin on one Sb, it has 1 Ga at 2.00 Å, 2 Al at 2.01 Å and 1 Sb at 2.22 Å, and one Sb atom has moved 1.6 Å away from it, and two Sb have formed a bond of 3.18 Å. At a charge of −2, it has 1 Ga at 1.97 Å, 2 Al at 1.99 Å and 1 Sb at 2.28 Å, and one Sb atom has moved 1.5 Å away from it, and two Sb have formed a bond of 3.19 Å.", "At a charge of −1 the defect can capture a hole from the valence-band top, which frees 0.90 eV. The atoms then rearrange, by 25.5 amu^½ Å in mass-weighted distance. An atom moves by 1.5 Å or more, even to the nearest copy of the final structure. Any error in HSE06's gap passes into these energies. With the atoms held, the captured hole's level lies near its band as the supercell's own run has that, which needn't be at the edge from which these energies count. So it may be mixed with that band's states, which would weaken the forces, and the relaxation energy, the phonons' energy, the Huang–Rhys factor, the barrier and any emission aren't settled. One pair of parabolas doesn't describe so long a move, so the phonons' energy, the Huang–Rhys factor and the barrier can't be trusted. In our tests of an earlier version of this method in GaN, emission peaks were 0.15 to 0.9 eV too low, or 4 to 26% of its gap.", "At a charge of +2, where it isn't stable, the last carriers may be the band's own, which only so small a cell holds near the defect. The level (+1/0) lies inside r²SCAN's own valence band, and would leave the gap if it moved with that edge to HSE06's. The level (−1/−2) lies inside r²SCAN's own conduction band, and would leave the gap if it moved with that edge to HSE06's. The charge −1 is stable by only 0.03 eV, which is within this method's error, so it may not be stable at all.", "The chemical potentials rest on energies at 0 K in r²SCAN+rVV10, by our DFT code, of the elements, the host and any competing phases, each relaxed within its symmetry and searched for lower magnetic states in small cells. Those phases were picked from lists of known and predicted crystals by earlier calculations and learned potentials' estimates, so one may have been missed. Unmeasured cells that seem to be only the host with a little of the guest weren't counted."], "on HSE06": ["Our DFT code then relaxed the perfect cell and six of the defect's structures in HSE06, on the same lattice but without dispersion forces. The perfect cell's atoms moved by up to 0.01 Å, which gained 0.00 eV, and the defect's structures were given the same moves beforehand. The valence-band top and the gap of 1.09 eV are HSE06's by our DFT code for the crystal's own cell, whose atoms were relaxed likewise, but on a k-mesh and with its symmetry kept. That hardly changed the gap.", "At each structure's end our DFT code searched for a lower electronic state, with the net spin free. The atoms were held in that search, so it can miss a state that is lower only once they have moved. For the states that count it found none more than 0.03 eV lower.", "With r²SCAN+rVV10, VASP also relaxed the states that are stable or nearly so in a larger supercell, of 96 atoms whose images lie 15.0 Å apart, and corrected them likewise. That changed their energies by +0.14 eV at +1, +0.10 eV at 0, +0.10 eV at −1 and +0.04 eV at −2. In that cell they and the perfect crystal were last relaxed with four k-points in place of one, which by itself changed their energies by up to 0.13 eV. HSE06 wasn't run in that cell, and its energies at those charges are given the same changes. Any other charge takes the change of the nearest one that was repeated.", "As the Fermi level rises through the gap, the defect's charge goes from +1 to 0, then −1, then −2. (+1/0) lies 0.11 eV above the valence-band top and 0.98 eV below the conduction-band bottom. (0/−1) lies 0.83 eV above the valence-band top and 0.27 eV below the conduction-band bottom. (−1/−2) lies 0.95 eV above the valence-band top and 0.14 eV below the conduction-band bottom.", "Counting from the valence-band top, the study from r²SCAN+rVV10's energies, in the same gap, has (+1/0) at 0.19 eV; (0/−1) at 0.90 eV; (−1/−2) at 0.97 eV.", "At a charge of +1, with one unpaired electron and 55% of the atoms' spin on one C, it has 2 Al at 1.94 Å and 1 Sb at 2.05 Å, and one Sb atom has moved 0.8 Å away from it. At a charge of 0, with two unpaired electrons and 58% of the atoms' spin on one C and one Sb, it has 2 Al at 1.93 Å and 1 Sb at 2.08 Å, and one Sb atom has moved 0.9 Å away from it. At a charge of −1, with one unpaired electron and 43% of the atoms' spin on one Sb, it has 1 Ga at 2.00 Å, 2 Al at 2.01 Å and 1 Sb at 2.21 Å, and one Sb atom has moved 1.6 Å away from it, and two Sb have formed a bond of 3.17 Å. At a charge of −2, it has 1 Ga at 1.97 Å, 2 Al at 1.99 Å and 1 Sb at 2.28 Å, and one Sb atom has moved 1.5 Å away from it, and two Sb have formed a bond of 3.18 Å.", "The defect's own relaxation in HSE06 gained 0.03 eV at +2, 0.01 eV at +1, 0.01 eV at 0, 0.01 eV at −1 and 0.01 eV at −2.", "At a charge of −1 the defect can capture a hole from the valence-band top, which frees 0.83 eV. The atoms then rearrange, by 25.3 amu^½ Å in mass-weighted distance, and give 0.64 eV to phonons, so the emission peaks at 0.19 eV. An atom moves by 1.5 Å or more, even to the nearest copy of the final structure. Any error in HSE06's gap passes into these energies. One pair of parabolas doesn't describe so long a move, so the phonons' energy, the Huang–Rhys factor and the barrier can't be trusted. By these energies so much of what the capture frees goes to phonons that it would hardly give light, so its peak and width are only for information. This hybrid's light, as it's calculated here, wasn't checked against measurement.", "The charge −1 is stable by only 0.06 eV, which is within this method's error, so it may not be stable at all. The level (+1/0) lies so near the valence-band top that the charge +1 may not be stable.", "The search can miss holes that are trapped on separate anions, and the hybrid was given a further start for them only where its notes say so, on one choice of atoms. So a state with several holes may lie lower than any here, by some tenths of an eV or more, which would move or add levels on the valence band's side."], "on DD-RSH-CAM": ["Our DFT code then relaxed the perfect cell and six of the defect's structures in DD-RSH-CAM, on the same lattice but without dispersion forces. The perfect cell's atoms moved by up to 0.02 Å, which gained 0.02 eV, and the defect's structures were given the same moves beforehand. The valence-band top and the gap of 1.16 eV are DD-RSH-CAM's by our DFT code for the crystal's own cell, whose atoms were relaxed likewise, but on a k-mesh and with its symmetry kept. That narrowed the gap by 0.01 eV. DD-RSH-CAM's share of exact exchange falls from 100% at short range to 8% at long range, which is the inverse of the crystal's electronic permittivity, and is half way between at 0.4 Å.", "At each structure's end our DFT code searched for a lower electronic state, with the net spin free. The atoms were held in that search, so it can miss a state that is lower only once they have moved. For the states that count it found none more than 0.03 eV lower.", "With r²SCAN+rVV10, VASP also relaxed the states that are stable or nearly so in a larger supercell, of 96 atoms whose images lie 15.0 Å apart, and corrected them likewise. That changed their energies by +0.14 eV at +1, +0.10 eV at 0, +0.10 eV at −1 and +0.04 eV at −2. In that cell they and the perfect crystal were last relaxed with four k-points in place of one, which by itself changed their energies by up to 0.13 eV. DD-RSH-CAM wasn't run in that cell, and its energies at those charges are given the same changes. Any other charge takes the change of the nearest one that was repeated.", "As the Fermi level rises through the gap, the defect's charge goes from +1 to 0, then −1, then −2. (+1/0) lies 0.15 eV above the valence-band top and 1.01 eV below the conduction-band bottom. (0/−1) lies 0.79 eV above the valence-band top and 0.37 eV below the conduction-band bottom. (−1/−2) lies 0.95 eV above the valence-band top and 0.21 eV below the conduction-band bottom.", "Counting from the valence-band top, the study from r²SCAN+rVV10's energies, in HSE06's gap of 1.1 eV, has (+1/0) at 0.19 eV; (0/−1) at 0.90 eV; (−1/−2) at 0.97 eV. That puts (+1/0) 0.90 eV, (0/−1) 0.19 eV and (−1/−2) 0.12 eV below HSE06's conduction-band bottom.", "At a charge of +1, with one unpaired electron and 55% of the atoms' spin on one C, it has 2 Al at 1.94 Å and 1 Sb at 2.05 Å, and one Sb atom has moved 0.8 Å away from it. At a charge of 0, with two unpaired electrons and 57% of the atoms' spin on one C and one Sb, it has 2 Al at 1.93 Å and 1 Sb at 2.08 Å, and one Sb atom has moved 0.9 Å away from it. At a charge of −1, with one unpaired electron and 42% of the atoms' spin on one Sb, it has 1 Ga at 2.00 Å, 2 Al at 2.01 Å and 1 Sb at 2.21 Å, and one Sb atom has moved 1.6 Å away from it, and two Sb have formed a bond of 3.17 Å. At a charge of −2, it has 1 Ga at 1.97 Å, 2 Al at 1.99 Å and 1 Sb at 2.28 Å, and one Sb atom has moved 1.5 Å away from it, and two Sb have formed a bond of 3.18 Å.", "The defect's own relaxation in DD-RSH-CAM gained 0.01 eV at +2, 0.01 eV at +1, 0.01 eV at 0, 0.01 eV at −1 and 0.01 eV at −2.", "At a charge of −1 the defect can capture a hole from the valence-band top, which frees 0.79 eV. The atoms then rearrange, by 25.4 amu^½ Å in mass-weighted distance. An atom moves by 1.5 Å or more, even to the nearest copy of the final structure. Any error in DD-RSH-CAM's gap passes into these energies. With the atoms held, the captured hole's level lies near its band as the supercell's own run has that, which needn't be at the edge from which these energies count. So it may be mixed with that band's states, which would weaken the forces, and the relaxation energy, the phonons' energy, the Huang–Rhys factor, the barrier and any emission aren't settled. One pair of parabolas doesn't describe so long a move, so the phonons' energy, the Huang–Rhys factor and the barrier can't be trusted. This hybrid's light, as it's calculated here, wasn't checked against measurement.", "The charge −1 is stable by only 0.08 eV, which is within this method's error, so it may not be stable at all.", "The search can miss holes that are trapped on separate anions, and the hybrid was given a further start for them only where its notes say so, on one choice of atoms. So a state with several holes may lie lower than any here, by some tenths of an eV or more, which would move or add levels on the valence band's side."]}, "run_times": ["HSE06 single point, with a search for lower states, in our DFT code, 2 runs (48 to 49 atoms): 252 to 397 s each on 8 vCPUs (AMD EPYC, Intel Xeon).", "HSE06 relaxation, with a search for lower states, in our DFT code, 8 runs (48 to 49 atoms): 214 to 1,788 s each on 8 vCPUs (AMD EPYC, Intel Xeon).", "HSE06 band edges of the host in our DFT code, 2 runs (4 atoms): 9 to 11 s each on 16 vCPUs (AMD EPYC).", "HSE06 relaxation of the host's own cell in our DFT code (4 atoms): 20 s on 8 vCPUs (Intel Xeon).", "DD-RSH-CAM single point, with a search for lower states, in our DFT code, 2 runs (48 to 49 atoms): 442 to 626 s each on 8 vCPUs (AMD EPYC, Intel Xeon).", "DD-RSH-CAM relaxation, with a search for lower states, in our DFT code, 8 runs (48 to 49 atoms): 193 to 1,044 s each on 8 vCPUs (AMD EPYC, Intel Xeon).", "DD-RSH-CAM band edges of the host in our DFT code, 2 runs (4 atoms): 13 to 17 s each on 16 vCPUs (AMD EPYC).", "DD-RSH-CAM relaxation of the host's own cell in our DFT code (4 atoms): 11 s on 8 vCPUs (AMD EPYC).", "HSE06 single point of a reference in our DFT code (4 atoms): 16 s on 8 vCPUs (AMD EPYC).", "r²SCAN+rVV10 single point, with a search for lower states, in our DFT code, 5 runs (48 to 49 atoms): 46 to 149 s each on 8 vCPUs (AMD EPYC, Intel Xeon).", "r²SCAN+rVV10 single point of a reference in our DFT code (4 atoms): 4 s on 8 vCPUs (AMD EPYC).", "G₀W₀ of the host in our DFT code (4 atoms): 17 s on 16 vCPUs (AMD EPYC).", "G₀W₀ of a doped supercell in our DFT code (49 atoms): 127 s on 16 vCPUs (Intel Xeon)."]}